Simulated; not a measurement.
{"formula": "Ba2SrSn2", "space_group": "P4/mbm", "property": "magnetic ground state among collinear orders", "method": {"name": "r²SCAN", "program": "dft", "known_error": "On metals with no moment on V to Ni or in an f shell in our tests, it told rightly whether a magnet has a net moment or is an antiferromagnet in 4 of 7, gave moments to 7 of 18 that have no magnetic order, and made weak magnets' moments several times too large. Its competing phases and elements may have used any of our builds. Put on one zero, their energies agreed within 0.13 meV per atom in nine of ten, but about one magnetic run in fifty ended in another state."}, "notes": ["The moments are spins alone, and a site's is that within a sphere whose radius is about 0.4 of its atom's shortest bond.", "The values with spin–orbit coupling rest on a further run, with no atom moved and the spins started along c. All the others leave it out.", "The polarisation is averaged over about 0.1 eV."], "caution": "Some of these results are doubtful; see the notes after them.", "structure": {"cell": {"a": 8.946, "c": 5.184}, "sites": [["Ba", "4g", 0.1724, 0.6724, 0], ["Sr", "2b", 0, 0, 0.5], ["Sn", "4h", 0.3842, 0.8842, 0.5]], "relaxed_in": "r²SCAN", "starting_structure": "a calculated one from the Alexandria database"}, "values": {"magnetic_order": "ferromagnetic", "kind_of_order_is_decided_in_this_method": false, "net_moment_μB_per_formula_unit": 0.58, "magnetisation_T": 0.032, "site_moments_μB": {"Ba": 0.05, "Sr": 0.07}, "spin_polarisation_at_fermi_level_percent": 40, "with_spin_orbit": {"net_spin_moment_μB_per_formula_unit": 0.45}, "without_it_on_the_same_k_points": {"net_spin_moment_μB_per_formula_unit": 0.4}, "list_of_orders": [{"order": "parallel spins", "energy_meV_per_magnetic_atom": 0}, {"order": "no moments", "energy_meV_per_magnetic_atom": 25}]}, "ground_state": {"method": "r²SCAN", "program": "dft", "energy_above_hull_meV_per_atom": 93}, "notes_on_the_results": {"notes": ["By their coarse meshes of k-points, the list's energies can be several meV off.", "The magnetic order is undecided, since a rougher run with opposed spins, which are slight within the atomic spheres, ended near or below parallel spins and wasn't followed up. The values are for the lowest of the other states. DFT often gives a metal weak moments that the real one lacks, so this one's may not be real.", "No state is clearly lower than this one, of those found from six collinear starts. The list's distances and energies, per Ba or Sr atom, are from rougher runs with fewer k-points, on the structure relaxed from parallel spins. With the two compared states relaxed and with the full k-points, the best other state lies 22 meV per Ba or Sr atom higher. Most of the moment lies outside the spheres of the atoms that count as magnetic, so these energies aren't couplings between those atoms' spins. One rougher run, whose opposed spins are slight within the atomic spheres, ended 2.0 meV per Ba or Sr atom above parallel spins, and isn't counted among the other states. So parallel spins may lead by less or not at all.", "Its states at the Fermi level have no value with spin–orbit coupling, since the ground state and the further runs with it and without it don't all have the same net moment, which may or may not be the coupling's doing."]}}